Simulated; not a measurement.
{"formula": "CdZnO2", "space_group": "Pc", "property": "electric field gradients and quadrupole couplings", "method": {"name": "r²SCAN", "program": "dft", "known_error": "In our tests on 74 crystals, 83 quadrupole couplings of various elements lay typically 10% from the measured ones, and within 25% four times in five, though small ones can be far off."}, "notes": ["The gradients are for atoms at rest. Vzz is the tensor's principal value of largest size. A coupling is the size of eQVzz/h, for the isotope's tabulated quadrupole moment Q (Stone, IAEA, INDC(NDS)-0833, 2021). A site's number counts its element's sites in the structure's order.", "The remaining notes are on the crystal's structure and ground state.", "The gap of an oxide of Zn, Cd, In or tetravalent Sn in r²SCAN is often half the real one."], "caution": "Some of these results are doubtful; see the notes after them.", "structure": {"cell": {"a": 5.334, "b": 3.115, "c": 6.065, "beta": 90.96}, "sites": [["Cd", "2a", 0, 0.0011, 0], ["Zn", "2a", 0.4895, 0.3373, 0.2784], ["O", "2a", 0.1266, 0.4772, 0.2512], ["O", "2a", 0.5916, 0.1712, 0.9714]], "relaxed_in": "r²SCAN", "starting_structure": "a calculated one from the Alexandria database"}, "values": {"sites": {"Cd": {"Vzz_1e21_V_per_m2": 7.25, "asymmetry": 0.97}, "Zn": {"Vzz_1e21_V_per_m2": 5.33, "asymmetry": 0.3, "Vzz_axis": "at 66° to its shortest bond (to O)", "isotope": "67Zn", "quadrupole_coupling_size_MHz": 15.7, "highest_NQR_line_MHz": 4.63}, "O1": {"Vzz_1e21_V_per_m2": 1.79, "asymmetry": 0.54, "isotope": "17O", "quadrupole_coupling_size_MHz": 1.11, "highest_NQR_line_MHz": 0.316}, "O2": {"Vzz_1e21_V_per_m2": -2.85, "asymmetry": 0.88, "isotope": "17O", "quadrupole_coupling_size_MHz": 1.76, "highest_NQR_line_MHz": 0.475}}}, "ground_state": {"method": "r²SCAN", "program": "dft", "energy_above_hull_meV_per_atom": 102, "magnetic_order": "none"}, "notes_on_the_results": {"notes": ["Where the asymmetry is near 1, Vzz's sign and axis say little.", "The remaining notes are on the crystal's structure and ground state.", "Another structure of this formula, one from Alexandria in space group Pna2_1, lies 61 meV per atom below the crystal."]}, "run_times": {"this_property": ["r²SCAN single point with electric field gradients (8 atoms, 360 k-points): 36 s on 4 vCPUs (Intel Xeon)."]}}